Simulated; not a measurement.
{"formula": "LaMg2Sb2", "space_group": "I4/mmm", "property": "magnetic ground state among collinear orders", "method": {"name": "r²SCAN+rVV10", "program": "dft", "known_error": "On metals with no moment on V to Ni or in an f shell in our tests, it told rightly whether a magnet has a net moment or is an antiferromagnet in 4 of 7, gave moments to 7 of 18 that have no magnetic order, and made weak magnets' moments several times too large. Its competing phases and elements may have used any of our builds. Put on one zero, their energies agreed within 0.13 meV per atom in nine of ten, but about one magnetic run in fifty ended in another state."}, "notes": ["The moments are spins alone, and a site's is that within a sphere whose radius is about 0.4 of its atom's shortest bond.", "The values leave out spin–orbit coupling."], "caution": "Some of these results are doubtful; see the notes after them.", "values": {"magnetic_order": "antiferromagnetic", "kind_of_order_is_decided_in_this_method": false, "net_moment_μB_per_formula_unit": 0.0, "site_moments_μB": {"La": [0.18, -0.18]}, "list_of_orders": [{"order": "the ground state's order (spins opposed in all of the La–La pairs at 7.76 Å)", "energy_meV_per_magnetic_atom": -6.5}, {"order": "parallel spins (0.1 μB on La)", "energy_meV_per_magnetic_atom": 0}, {"order": "no moments", "energy_meV_per_magnetic_atom": 1.9}]}, "structure": {"cell": {"a": 4.33, "c": 14.26}, "sites": [["La", "2a", 0, 0, 0], ["Mg", "4d", 0, 0.5, 0.25], ["Sb", "4e", 0, 0, 0.3822]], "relaxed_in": "r²SCAN+rVV10", "starting_structure": "a calculated one from the Alexandria database"}, "ground_state": {"method": "r²SCAN+rVV10", "program": "dft", "energy_above_hull_meV_per_atom": 105}, "notes_on_the_results": {"notes": ["By their coarse meshes of k-points, the list's energies can be several meV off.", "Another structure of this formula, one from Alexandria in space group P-3m1, lies 105 meV per atom below the crystal.", "The magnetic order is undecided, since the lowest states are too close to rank with confidence. One of them has a net moment of 0.4 μB per formula unit, and the values are for another. Spins are parallel out to 6.12 Å, and opposed in all of the La–La pairs at 7.76 Å and in none at 8.66 Å. The spins form alternating (001) layers, 7.1 Å apart. Only some starts reach its moments, and DFT often gives such a metal moments that the real one lacks, so this one's may not be real.", "This is the lowest state found from six collinear starts. The list's distances and energies, per La, are from rougher runs with fewer k-points, on the structure relaxed from parallel spins. With the full k-points, and relaxed only where that promised a gain, this state lies 2.6 meV per La below parallel spins. Relaxing this order promised next to no gain, so its structure is the one to which the parallel start relaxed."]}}